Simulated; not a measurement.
{"formula": "Sn3N4", "space_group": "Fd-3m", "property": "electric field gradients and quadrupole couplings", "method": {"name": "r²SCAN", "program": "dft", "known_error": "In our tests on 74 crystals, 83 quadrupole couplings of various elements lay typically 10% from the measured ones, and within 25% four times in five, though small ones can be far off."}, "notes": ["The gradients are for atoms at rest. Vzz is the tensor's principal value of largest size. A coupling is the size of eQVzz/h, for the isotope's tabulated quadrupole moment Q (Stone, IAEA, INDC(NDS)-0833, 2021). A site's number counts its element's sites in the structure's order.", "Spin–orbit coupling is left out, which can move the gradients at and beside Sn. In our tests it moved some heavy elements' by next to nothing, and Bi's in Bi₂Se₃ by over half."], "values": {"sites": {"Sn1": {"Vzz_1e21_V_per_m2": 0.0}, "Sn2": {"Vzz_1e21_V_per_m2": -0.97, "asymmetry": 0.0}, "N": {"Vzz_1e21_V_per_m2": 3.98, "asymmetry": 0.0, "Vzz_axis": "along ⟨111⟩ (towards a neighbouring Sn)", "isotope": "14N", "quadrupole_coupling_size_MHz": 1.97, "highest_NQR_line_MHz": 1.48}}}, "structure": {"origin_choice": 2, "cell": {"a": 9.037}, "sites": [["Sn", "8a", 0.125, 0.125, 0.125], ["Sn", "16d", 0.5, 0.5, 0.5], ["N", "32e", 0.259, 0.259, 0.259]], "relaxed_in": "r²SCAN", "starting_structure": "a calculated one from the Materials Project"}, "ground_state": {"method": "r²SCAN", "program": "dft", "energy_above_hull_meV_per_atom": 89, "magnetic_order": "none"}, "notes_on_the_results": {"notes": ["Among the atoms of N, Vzz lies along 4 different directions.", "By Löwdin's projections, N's p orbital along the axis of Vzz holds 1.35 electrons, and the two across it 1.52 each on average. These counts move charge from anions to cations, so they compare only between sites with like neighbours, and to about 0.03 electron. In our tests an imbalance of under 0.2 electron followed the gradient poorly.", "The remaining notes are on the crystal's structure and ground state.", "At its size, the gap in r²SCAN is typically 20 to 40% too narrow, by our tests, and can be under half the real one."]}, "run_times": {"this_property": ["r²SCAN single point with electric field gradients (14 atoms, 6×6×6 k-mesh): 5 s on 4 vCPUs (AMD EPYC).", "r²SCAN single point (14 atoms, 6×6×6 k-mesh): 8 s on 4 vCPUs (AMD EPYC).", "Together these used 52 vCPU-seconds."]}}